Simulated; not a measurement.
{"formula": "SrGa2O4", "space_group": "Ama2", "property": "refractive index and optical absorption", "method": {"name": "r²SCAN by independent particles, moved to HSE06's gap, without excitons, local fields, phonons or spin–orbit coupling", "program": "dft", "known_error": "In our tests on 54 crystals with direct gaps over 1.2 eV, it missed the refractive index measured below the gap by 3% on average, while Abbe numbers were about a quarter too high, and absorption near the edge was often only half the measured."}, "notes": ["The remaining notes are on the crystal's structure and ground state.", "The gap in r²SCAN is typically 20 to 30% too narrow, by our tests."], "caution": "The crystal's structure or ground state is in some doubt; see the notes after the results.", "structure": {"cell": {"a": 8.59, "b": 8.982, "c": 5.317}, "sites": [["Sr", "4b", 0.25, 0.0053, 0], ["Ga", "8c", 0.0524, 0.1767, 0.4589], ["O", "4a", 0, 0, 0.3057], ["O", "4b", 0.25, 0.2195, 0.343], ["O", "8c", 0.0544, 0.1711, 0.8029]], "relaxed_in": "r²SCAN", "starting_structure": "a calculated one from the Open Quantum Materials Database"}, "values": {"refractive_index_at_long_wavelengths": 1.73, "electronic_permittivity": 3.0, "refractive_index_at_589_nm": 1.76, "refractive_index_at_589_nm_by_polarisation": {"along a": 1.74, "along b": 1.76, "along c": 1.77}, "birefringence_at_long_wavelengths": 0.037, "birefringence_at_589_nm": 0.038, "abbe_number": 41, "onset_of_direct_absorption_at_1_per_μm_eV": 4.72, "onset_above_band_gap_eV": 0.19, "onset_of_direct_absorption_at_10_per_μm_eV": 5.37, "direct_absorption_at_589_nm_per_μm": 0, "efficiency_of_an_ideal_solar_cell_0.5_μm_thick_by_direct_absorption_percent": 0.0}, "ground_state": {"method": "r²SCAN", "program": "dft", "energy_above_hull_meV_per_atom": 28, "magnetic_order": "none"}, "notes_on_the_results": {"notes": ["Every transition is moved up by 1.10 eV, which makes the least direct gap 4.52 eV, as in HSE06. That is also its band gap.", "The transition across r²SCAN's least direct gap, at Γ, is allowed: its Kane energy 2|p|²/m is 1.05 eV, as a mean over polarisations (3.2 along a, 0.00 along b and 0.00 along c).", "Some polarisation reaches 1 per μm at 4.55 eV, and at 4.91 eV all of them do, a spread of 0.36 eV. By axis, it is first reached at 4.55 eV along a, 4.90 eV along b and 4.91 eV along c.", "Up to 12 eV, the mean ε₂, smoothed, has peaks of 2.4 at 8.3 eV and 3.0 at 10.1 eV.", "The onsets share the error of HSE06's gap. In our tests on crystals other than halides to which it gave 4 to 6 eV, HSE06 missed 14 measured band gaps by 0.4 eV on average, nearly always too narrow, and 28 edges of absorption by as much, either way.", "The remaining notes are on the crystal's structure and ground state.", "The crystal lies 28 meV per atom above another structure of this formula, one from the Materials Project in space group P2_1/c."]}, "run_times": {"this_property": ["HSE06 single point with band energies (14 atoms, 32 k-points, bands at 2 k-points): 25 s on 16 vCPUs (AMD EPYC).", "r²SCAN single point with independent-particle optics, 2 runs (14 atoms, 96 k-points): 18 s (1 k-point for the optics, 33 empty bands) and 3.1 min (54 empty bands) on 4 vCPUs (AMD EPYC).", "Together these used 20 vCPU-minutes."]}}